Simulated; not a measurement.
{"formula": "BN", "space_group": "P6_3/mmc", "property": "refractive index and optical absorption", "method": {"name": "r²SCAN+rVV10 by independent particles, moved to HSE06's gap, without excitons, local fields, phonons or spin–orbit coupling", "program": "dft", "known_error": "In our tests on 54 crystals with direct gaps over 1.2 eV, it missed the refractive index measured below the gap by 3% on average, while Abbe numbers were about a quarter too high, and absorption near the edge was often only half the measured."}, "notes": ["Local fields would lower the index and the absorption most for light polarised perpendicular to its layers. In our tests on four layered semiconductors, that index less the one within the layers was 0.2 to 0.6 too high, so a large birefringence may be half the real one, and a small one many times too small or of the wrong sign.", "The remaining notes are on the crystal's structure and ground state.", "The gap in r²SCAN+rVV10 is typically 20 to 30% too narrow, by our tests."], "structure": {"cell": {"a": 2.501, "c": 6.525}, "sites": [["B", "2c", "1/3", "2/3", 0.25], ["N", "2d", "1/3", "2/3", 0.75]], "relaxed_in": "r²SCAN+rVV10", "starting_structure": "a measured one from the Crystallography Open Database"}, "values": {"refractive_index_at_long_wavelengths": 1.93, "electronic_permittivity": 3.73, "refractive_index_at_589_nm": 1.97, "refractive_index_at_589_nm_by_polarisation": {"across c": 2.09, "along c": 1.71}, "birefringence_at_long_wavelengths": 0.349, "birefringence_at_589_nm": 0.376, "abbe_number": 36, "onset_of_direct_absorption_at_1_per_μm_eV": 6.05, "onset_above_band_gap_eV": 0.53, "onset_of_direct_absorption_at_10_per_μm_eV": 6.1, "direct_absorption_at_589_nm_per_μm": 0, "efficiency_of_an_ideal_solar_cell_0.5_μm_thick_by_direct_absorption_percent": 0.0}, "measured": ["The measured optical gap is 5.96 eV, for the lowest indirect exciton, at an unstated temperature, taken here to be of the form with space group P6_3/mmc (quoted by Rousseau et al., Physical Review B, 2022).", "The measured electronic permittivity is 2.86, along c, by optical measurements (quoted by Pierret et al., arXiv:2201.05826, 2022).", "The measured electronic permittivity is 4.95, in the basal plane, by optical measurements (quoted by Pierret et al., arXiv:2201.05826, 2022).", "A measured optical gap includes the effect of vibrations, which usually narrow it, by as much as 1 eV in the widest gaps. The exciton's binding lowers it too, and only some calculations include that. It can lie above a calculated one where the gap is indirect or forbidden, or where it is read from a Tauc plot, which depends on the kind of transition that is assumed.", "Measured: electronic permittivity 4.95 (hexagonal, in the basal plane).", "Measured: electronic permittivity 4.95 (hexagonal, in the basal plane, 298 K, pyrolytic, infrared reflectance).", "Measured: refractive index 1.952 (3-coordinated, at 589 nm, mean over crystal directions).", "Measured: refractive index 2.2 (hexagonal, at 500 nm, in the basal plane, 300 K).", "Measured: refractive index 1.75 (hexagonal (h-BN), along c).", "Measured: refractive index 1.8 (hexagonal).", "Measured: refractive index 2.1 (hexagonal (h-BN), in the basal plane).", "Measured: refractive index 1.72 (hexagonal graphite-type, at 589 nm, along c).", "Measured: size of the birefringence 0.9 (hexagonal layered (hBN), single crystal, at 250 nm, optically negative, imaging spectroscopic ellipsometry)."], "ground_state": {"method": "r²SCAN+rVV10", "program": "dft", "energy_above_hull_meV_per_atom": 0, "magnetic_order": "none"}, "notes_on_the_results": {"notes": ["Every transition is moved up by 0.84 eV, which makes the least direct gap 6.02 eV, as in HSE06. The band gap in HSE06 is 5.52 eV, and without phonons nothing is absorbed between the two.", "The transition across r²SCAN+rVV10's least direct gap, at M, is forbidden or nearly so: its Kane energy 2|p|²/m is under 0.01 eV. The first transition at that point whose mean Kane energy is 1 eV or more lies 1.12 eV higher. But absorption is strong just above that gap, so the transition across the least direct gap doesn't describe the edge.", "Up to 13 eV, the mean ε₂, smoothed, has peaks of 9.5 at 7.1 eV and 3.1 at 11.2 eV.", "The onsets share the error of HSE06's gap. In our tests on crystals other than halides to which it gave 4 to 6 eV, HSE06 missed 14 measured band gaps by 0.4 eV on average, nearly always too narrow, and 28 edges of absorption by as much, either way."]}, "run_times": {"this_property": ["HSE06 single point with band energies (4 atoms, 192 k-points, bands at 4 k-points): 6 s on 16 vCPUs (Intel Xeon).", "r²SCAN+rVV10 single point with independent-particle optics, 2 runs (4 atoms, 605 k-points): 3 s (1 k-point for the optics, 8 empty bands) and 10 s (10 empty bands) on 4 vCPUs (Intel Xeon).", "Together these used 2.5 vCPU-minutes."]}}